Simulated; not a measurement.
{"formula": "CsCdF3", "space_group": "Pm-3m", "property": "refractive index and optical absorption", "method": {"name": "r²SCAN by independent particles, moved to HSE06's gap, without excitons, local fields, phonons or spin–orbit coupling", "program": "dft", "known_error": "In our tests on 54 crystals with direct gaps over 1.2 eV, it missed the refractive index measured below the gap by 3% on average, while Abbe numbers were about a quarter too high, and absorption near the edge was often only half the measured."}, "notes": ["The onsets rest on HSE06's gap, which is too narrow in such halides, and leave out excitons, which lower a real edge and so take back part of that error. In our tests on five, that gap lay from 1.5 eV under the measured edge of absorption to 0.3 above it.", "The remaining notes are on the crystal's structure and ground state.", "The gap of a halide in r²SCAN is typically 25 to 35% too narrow, by our tests."], "structure": {"cell": {"a": 4.476}, "sites": [["Cs", "1a", 0, 0, 0], ["Cd", "1b", 0.5, 0.5, 0.5], ["F", "3c", 0, 0.5, 0.5]], "relaxed_in": "r²SCAN", "starting_structure": "a calculated one from the Materials Project"}, "values": {"refractive_index_at_long_wavelengths": 1.57, "electronic_permittivity": 2.46, "refractive_index_at_589_nm": 1.58, "abbe_number": 73, "onset_of_direct_absorption_at_1_per_μm_eV": 6.72, "onset_above_band_gap_eV": 1.3, "onset_of_direct_absorption_at_10_per_μm_eV": 7.43, "direct_absorption_at_589_nm_per_μm": 0, "efficiency_of_an_ideal_solar_cell_0.5_μm_thick_by_direct_absorption_percent": 0.0}, "ground_state": {"method": "r²SCAN", "program": "dft", "energy_above_hull_meV_per_atom": 0, "magnetic_order": "none"}, "notes_on_the_results": {"notes": ["Every transition is moved up by 1.35 eV, which makes the least direct gap 6.71 eV, as in HSE06. The band gap in HSE06 is 5.42 eV, and without phonons nothing is absorbed between the two.", "The transition across r²SCAN's least direct gap, at Γ, is allowed: its Kane energy 2|p|²/m is 5.18 eV, as a mean over polarisations. That is summed over the 3 transitions within about 0.03 eV of the lowest.", "Up to 14 eV, the mean ε₂, smoothed, has peaks of 1.8 at 8.7 eV, 1.4 at 9.5 eV, 2.3 at 11.7 eV and 2.5 at 13.8 eV."]}, "run_times": {"this_property": ["HSE06 single point with band energies (5 atoms, 54 k-points, bands at 1 k-point): 7 s on 16 vCPUs (AMD EPYC).", "r²SCAN single point with independent-particle optics, 2 runs (5 atoms, 256 k-points): 5 s (1 k-point for the optics, 12 empty bands) and 19 s (19 empty bands) on 4 vCPUs (AMD EPYC).", "Together these used 3.5 vCPU-minutes."]}}